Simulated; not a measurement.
{"formula": "BaTiO3", "space_group": "P4mm", "property": "point defect", "of": {"defect": "O vacancy", "site": ["O", "1b", 0.5, 0.5, 0.0391]}, "method": {"name": "DD-RSH-CAM supercell at one k-point, with the atoms relaxed from where r²SCAN left them after a search in PBEsol, and corrected for its size, with r²SCAN's changes of energy in a larger supercell of 130 atoms", "program": "VASP 6.6.1, with our DFT code for the band gap and the permittivities, and pydefect 0.10.1 for the correction", "known_error": "Seven anion vacancies' levels were 0.2 eV from measured ones on average; those tests had no larger supercell and no relaxation in the hybrid."}, "notes": ["An element's sites are numbered in the order in which the structure lists them.", "The remaining notes are on the crystal's structure and ground state.", "The gap in r²SCAN is typically 20 to 30% too narrow, by our tests."], "caution": "Some of these results are doubtful; see the notes after them.", "values": {"host_band_gap_eV": 4.34, "stable_charges": [2, 1, 0], "further_charges_may_be_stable": true, "transition_levels": [{"charges": "+2/+1", "above_valence_band_eV": 3.15, "below_conduction_band_eV": 1.19}, {"charges": "+1/0", "above_valence_band_eV": null, "below_conduction_band_eV": null}], "capture_of_a_carrier": {"charge_before": 1, "captures": "hole", "zero_phonon_line_eV": 3.15, "relaxation_energy_eV": 1.04, "mean_phonon_energy_meV": 89, "huang_rhys_factor": 11.7, "classical_barrier_to_nonradiative_capture_eV": 1.08, "emission_peak_if_radiative_eV": 2.11, "emission_width_at_300_K_eV": 0.74}}, "structure": {"cell": {"a": 3.972, "c": 4.113}, "sites": [["Ba", "1a", 0, 0, 0], ["Ti", "1b", 0.5, 0.5, 0.4819], ["O", "1b", 0.5, 0.5, 0.0391], ["O", "2c", 0.5, 0, 0.5222]], "relaxed_in": "r²SCAN", "starting_structure": "a measured one from the Crystallography Open Database"}, "ground_state": {"method": "r²SCAN", "program": "our DFT code", "energy_above_hull_meV_per_atom": 0, "magnetic_order": "none"}, "notes_on_the_results": {"notes": ["By its imaginary polar vibration the perfect crystal would distort at 0 K, and these numbers are for the undistorted form.", "Charges from +2 to 0 were calculated, in a supercell of 60 atoms whose images lie 9.8 Å apart. There, at one mean-value k-point, away from Γ, VASP relaxed ten defect structures with PBEsol, and then, with r²SCAN, the best at each charge that the defect held. A relaxation stops, often at its first step in the second functional, once it is predicted to gain under 4 meV more in the first or 8 meV in the second, and that gain is counted. One that runs out of steps may have up to 50 meV left. The size correction (after Kumagai and Oba) uses a static permittivity taken as 21 to over 200 by axis. In our DFT code's perturbation theory with r²SCAN a polar vibration is imaginary, at 129i cm⁻¹, so the crystal has no static permittivity of its own, and that vibration is taken as real and very soft. Each of two sites of O had its own search through the charges. The numbers here are for the site O1, on which the defect costs least in r²SCAN, to within 0.1 eV, in mid-gap.", "VASP then relaxed the perfect cell and two of the defect's structures in DD-RSH-CAM, on the same lattice. The perfect cell's atoms moved by up to 0.03 Å, which gained 0.13 eV, and the defect's structures were given the same moves beforehand. The valence-band top is the perfect cell's highest level, moved by r²SCAN's step from its k-point to the true top. The gap of 4.34 eV is DD-RSH-CAM's by our DFT code on r²SCAN's structure, plus the 0.06 eV by which relaxing widened it at the cell's k-point. DD-RSH-CAM's share of exact exchange falls from 100% at short range to 18% at long range, which is the inverse of the crystal's electronic permittivity, and is half way between at 0.3 Å. Where a band edge is made of d levels whose shell isn't full, DD-RSH-CAM's gap can be far too wide: by 1 to 3 eV in the monoxides from MnO to NiO (Liu et al., 2020, J. Phys.: Condens. Matter 32, 015502). In our tests it is 0.7 eV too wide in TiO₂, whose shell is empty, and in LiCoO₂, whose cobalt has no moment, it is 6.5 eV where HSE06 gives 4.2.", "With r²SCAN, VASP also relaxed the states that are stable or nearly so in a larger supercell, of 130 atoms whose images lie 12.6 Å apart, and corrected them likewise. That changed their energies by +0.01 eV at +2 and −0.08 eV at +1. DD-RSH-CAM wasn't run in that cell, and its energies at those charges are given the same changes.", "As the Fermi level rises through the gap, the defect's charge goes from +2 to +1, then 0. (+2/+1) lies 3.15 eV above the valence-band top and 1.19 eV below the conduction-band bottom. (+1/0) isn't settled: at a charge of 0, a further electron may well be held like the one before it, but this method can't show by how much. It isn't known whether the defect can turn negative.", "Counting from the valence-band top, the study from r²SCAN's energies, in HSE06's gap of 3.3 eV, has (+2/+1) at 3.11 eV; (+1/0) not settled. That puts (+2/+1) 0.20 eV below HSE06's conduction-band bottom. That study's energy at a charge of +1 isn't plain r²SCAN's, whose self-interaction tends to spread a carrier. The trapped electron's energy is taken from its orbital, as calculated in the same structure without that carrier.", "At a charge of +2, its nearest Ti (at first 1.78 Å away) moves about 0.45 Å outwards. At a charge of +1, with one unpaired electron and 94% of the atoms' spin on one Ti, its nearest Ti (at first 1.78 Å away) moves about 0.4 Å outwards.", "The defect's own relaxation in DD-RSH-CAM gained 0.09 eV at +2 and 0.27 eV at +1.", "At a charge of +1 the defect can capture a hole from the valence-band top, which frees 3.15 eV. The atoms then move, by 1.3 amu^½ Å in mass-weighted distance, and give 1.04 eV to phonons, so the emission peaks at 2.11 eV. Of that relaxation, 0.27 eV is the correction for the cell's size, mostly for the ions' polarisation beyond it. The motion and its forces are only those within the cell. By the forces that set off that motion, the phonons' mean energy is 89 meV, and so the Huang–Rhys factor is 12. That makes the band 0.71 eV wide at half its height in the cold, and 0.74 eV at 300 K. The two states' parabolas cross 1.1 eV up, which is the classical barrier to capture without light. Any error in DD-RSH-CAM's gap passes into these energies. Stiff modes rule the phonons' mean energy, so the Huang–Rhys factor is a lower bound. This hybrid's light wasn't checked against measurement.", "The levels on the other site are only for information, and are from r²SCAN's energies in the first supercell, counted from HSE06's valence-band top. On O2 it costs 0.14 eV more in mid-gap, and has (+2/+1) shallow, under 0.01 eV from the conduction-band bottom by a hydrogen-like model; (+1/0) shallow, under 0.01 eV from the conduction-band bottom by a hydrogen-like model.", "Another form of this crystal is 2 meV per atom lower, so this one may be unstable to a distortion that this supercell can't hold."]}, "run_times": {"this_property": ["Our DFT code, r²SCAN DFPT permittivity and Born charges with their ground state (5 atoms, 250 k-points, further k-points of its own for the field's response): 17 s on 4 vCPUs (Intel Xeon).", "Our DFT code, RPA@r²SCAN dielectric matrix at one q-point with its ground state (5 atoms, 8 k-points, 582 empty bands, 150 eV screening cutoff): 5 s on 4 vCPUs (AMD EPYC).", "Our DFT code, DD-RSH-CAM single point (5 atoms, 128 k-points): 12 s on 16 vCPUs (AMD EPYC).", "Our DFT code, r²SCAN single point (5 atoms, 128 k-points): 5 s on 4 vCPUs (AMD EPYC).", "Our DFT code, HSE06 single point (5 atoms, 128 k-points): 11 s on 16 vCPUs (AMD EPYC).", "Our DFT code, r²SCAN single point with band energies (5 atoms, 250 k-points, bands at 4 k-points): 5 s on 4 vCPUs (AMD EPYC).", "Our DFT code, r²SCAN DFPT Γ-point phonons, permittivity and Born charges with their ground state (5 atoms, 250 k-points, further k-points of its own for the field's response): 31 s on 4 vCPUs (Intel Xeon).", "pydefect, finite-size charge corrections, 23 runs: 2 to 5 s each on 4 vCPUs, summing to 71 s.", "Its runs, timed or not, include those on the perfect crystal, and the semilocal search for the defect's structures."]}}